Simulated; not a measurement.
{"formula": "BaCa10Mg2", "space_group": "Fmmm", "property": "optical response and colour of a metal", "method": {"name": "r²SCAN", "program": "dft", "known_error": "In our tests on 21 metals, its reflectance near 633 nm missed the measured one by 4 percentage points in the median, but by 19 to 28 in copper, TiN and AuAl₂, and in an earlier test by 38 in VN."}, "notes": ["The spectrum is that of independent particles, without local fields or spin–orbit coupling. The free electrons' damping isn't calculated, but taken as 0.1 eV. The transitions between bands are smeared by 0.1 eV, and their lifetimes, which would smooth peaks and dips, are left out.", "A reflectance is a flat surface's at normal incidence, and the colour is that of its mirror reflection in daylight. They and ε are means over polarisations. The film is free-standing and has that mean ε, and the sunlight is AM1.5G. The sphere is far smaller than the wavelength, and a value for a range is a mean over photon energy.", "The lowest plasmon is taken as the first energy at which ε₁ rises through zero with an ε₂ under 2, or under 5 if that zero is sharp. The strongest peak of energy loss can lie far higher."], "values": {"unscreened_plasma_energy_of_free_electrons_eV": 2.85, "least_unscreened_plasma_energy_over_polarisations_eV": 2.6, "polarisation_of_plasmon_and_onset": "along a", "lowest_plasmon_eV": 3.88, "interband_onset_eV": null, "width_of_clear_window_above_plasmon_eV": 0.0, "reflectance_percent": {"450 nm": 66, "550 nm": 73, "633 nm": 78, "650 nm": 79}, "permittivity_at_633_nm": {"ε1": -8.6, "ε2": 3.8}, "interband_ε2": {"0.5 eV": 71, "0.75 eV": 35, "1 eV": 17, "1.25 eV": 9.8, "1.5 eV": 6.5, "2 eV": 3.5, "3 eV": 1.8, "5 eV": 3.1}, "plasmonic_quality_−ε1/ε2_at_633_nm": 2.2, "colour_CIELAB": {"L*": 88, "a*": 2, "b*": 6, "C*": 6}, "sunlight_absorbed_by_an_opaque_piece_percent": 23, "daylight_through_a_10_nm_film_percent": 64, "width_of_hyperbolic_range_eV": 0.0, "absorption_of_a_small_sphere_in_water_um2_per_um3": {"400 to 700 nm": 82, "700 to 1350 nm": 5.1}, "mean_interband_ε2_from_800_to_2500_nm": 24}, "structure": {"cell": {"a": 7.056, "b": 17.497, "c": 17.942}, "sites": [["Ba", "4a", 0, 0, 0], ["Ca", "8e", 0.25, 0.25, 0], ["Ca", "16m", 0, 0.1037, 0.3857], ["Ca", "16m", 0, 0.1687, 0.182], ["Mg", "8d", 0.25, 0, 0.25]], "relaxed_in": "r²SCAN", "starting_structure": "a calculated one from the Alexandria database"}, "ground_state": {"method": "r²SCAN", "program": "dft", "energy_above_hull_meV_per_atom": 65, "magnetic_order": "none"}, "notes_on_the_results": {"notes": ["The free electrons' plasma energy is 2.85 eV (3.2 along a, 2.7 along b and 2.6 along c). The plasmon is given for light polarised along a, where the crystal conducts best. With the transitions between bands, the lowest plasmon lies at 3.88 eV, where that polarisation's ε₁ rises through zero and ε₂, with the free electrons' part, is 1.3. By axis, the lowest plasmons are: 3.88 eV along a, 4.05 eV along b and 3.99 eV along c.", "Up to 8 eV, the mean ε₂ of the transitions between bands has a local peak of 3.3 at 5.1 eV. For light polarised along a, the ε₂ of the transitions between bands is already over 1 at 0.3 eV, the lowest energy that is looked at, so no onset is given. It is over 1 at the plasmon, so no clear window, in which it would stay under 1, opens there.", "At 633 nm, depending on the polarisation, it reflects 81% along a, 78% along b and 76% along c, a contrast of 5 points.", "Between 0.5 and 5 eV, a small sphere of it in water absorbs with its most prominent peak at 2.88 eV, where its cross-section for each volume is 157 μm² per μm³ and ε is −3.2 + 1.7i. The sphere's plasmon needs ε₁ near −3.5 and a small ε₂.", "From 4.89 eV to 5.12 eV, ε₁ is negative for one polarisation and positive for another, and that is the widest of several such stretches. But to count as hyperbolic it has to be larger in size than ε₂ in both, and no such range is 0.05 eV wide. Within that stretch it comes nearest at 5.04 eV, where ε is −0.60 + 3.6i along a, −0.02 + 3.1i along b and 0.17 + 2.9i along c."]}, "run_times": {"this_property": ["r²SCAN single point with independent-particle optics (13 atoms, 108 k-points, 54-point k-mesh for the optics, 267 bands, k·p interpolation between the k-points): 3.4 min on 4 vCPUs (AMD EPYC)."]}}